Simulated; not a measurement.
{"material": "amorphous SiO₂/largely crystalline HfO₂ with an oxide layer of 75% Al and 25% B", "family": "dipole layers between amorphous silica and largely crystalline hafnia", "design": {"dopant": "Al", "codopant": "B", "share": 25}, "added_cations_1e14_per_cm2": {"Al": 5.44, "B": 1.81}, "method": "Learned potentials made this structure. NEP89 quenched the two films, and PET-MAD relaxed them, and then, with every mass set to 25 u, melted the middle of the stack at 5000 K, held it at 3200 K for 4.5 ps, cooled it to 1400 K in 9 ps and then to 100 K, and relaxed it. r²SCAN at 500 eV (PAW, Γ point, dipole correction) then relaxed it for up to 12 steps, towards 0.12 eV/Å. Atoms tagged 0 stayed where the potentials put them, and those tagged 2 moved as one body. The undoped stacks' and crystalline oxides' values were calculated beforehand in the DFT code, with the same PAW files. A threshold shift is the vacuum step of a blank, which is the same stack with a layer of HfO₂, less this stack's.", "check_against_measurements": "This method missed its check: for six elements, differences between mean shifts were 0.32 V off, where 0.25 was allowed and predicting no change gives 0.44. That supports a large change's direction, and not its size. The other quantities are unchecked. Measured with Al alone, in other stacks: +40 mV for each 10¹⁴/cm² (Suarez-Segovia et al., IEEE Electron Device Letters), and +0.12 V for 0.56 nm of its oxide (Zheng et al., IEEE Transactions on Electron Devices, 2022). No measured shift was compared for B.", "limits": "There is no silicon channel, gate metal or fixed charge, and the layer was put at the interface by hand. The potentials have no explicit long-range electrostatics. PET-MAD's energies favour large dipoles more than r²SCAN's do, so it probably exaggerates differences between layers. The slab's free faces can set its gap. The melt's height is fixed by an assumed volume for each oxide, which the added thickness mostly repeats.", "note": "This is one small glass. Its step scatters from glass to glass by 0.6 to 1.2 V, depending on the layer, so only the mean of many is a prediction. A state's shares are as the DFT code divides it among the atoms, and another division would give other shares.", "zero_of_the_shifts": "The blank only adds HfO₂ to HfO₂, which should shift nothing, yet its vacuum step lies 0.26 ± 0.05 V from that of the stack with no layer, for an unknown cause. So the zero of these shifts is unsure by about that much, and those from the blank were mostly more negative than the measured ones.", "threshold_shift_of_all_cells_V": {"mean": 0.13, "standard_error": 0.077, "cells": 128, "mean_from_the_stack_with_no_layer": 0.394}, "r2SCAN": {"vacuum_step_hafnia_less_silica_eV": -1.491, "slab_gap_eV": 4.383, "highest_filled_state_shares": {"O": 0.95, "Si": 0.0, "Hf": 0.04, "Al": 0.01, "B": 0.0}, "lowest_empty_state_shares": {"O": 0.4, "Si": 0.0, "Hf": 0.6, "Al": 0.0, "B": 0.0}, "threshold_shift_V": -0.093, "largest_force_left_eV_per_angstrom": 0.078, "dopants": {"Al": {"effective_coordination_number": 4.36, "oxygen_bond_angstrom": 1.823, "share_of_its_oxygens_on_Si": 0.15, "share_of_its_oxygens_on_Hf": 0.65}, "B": {"effective_coordination_number": 2.94, "oxygen_bond_angstrom": 1.372, "share_of_its_oxygens_on_Si": 0.0, "share_of_its_oxygens_on_Hf": 0.5}}, "Si_O_Si_bridges": 46, "oxygens_on_one_Si": 4, "O_O_bonds": 0}, "structure_from_the_learned_potentials": {"cell_angstrom": [10.5, 10.5, 29.0], "elements": "O O Si O O O O Si O O O Si O O O Si O Si Si O O O O O O O Si O Si Si O O O Si O O Si O Si O Si O O O O Si O O Si O Si O O O O Si O O Si O O Si Si O O Si Si O Si Si O O O Hf O Hf O Hf Hf Hf Hf Hf O O O O O Hf O O O O O O O Hf O Hf O Hf O Hf O O Hf O Hf O Hf O O O Hf O O O O Hf O O O O O Hf O Hf Hf O O O Hf O Hf O O O O Hf O Hf O O O O Al Al O B O O B Al Al Al O O O O Al O O O O O", "tags": "01110110011110011111010011011001010100000110011000001100011110110000110111122212122222121112121122212221112212111122212212121121121111112222212111111111111111111111", "positions_angstrom": [[8.967, 6.445, 8.522], [9.816, 0.104, 12.968], [2.179, 2.922, 12.052], [4.976, 6.653, 10.189], [9.405, 0.626, 8.408], [8.202, 6.28, 12.719], [9.238, 4.93, 10.647], [9.169, 3.607, 6.653], [5.308, 5.463, 5.694], [5.514, 3.24, 13.611], [7.912, 8.982, 12.872], [7.453, 7.604, 12.175], [3.384, 7.807, 11.954], [7.286, 8.563, 8.286], [1.901, 3.538, 7.935], [0.677, 0.41, 12.161], [8.307, 0.112, 10.8], [2.042, 4.364, 9.33], [9.57, 10.357, 9.792], [2.783, 9.497, 10.016], [4.008, 9.13, 7.775], [3.642, 4.67, 9.439], [6.119, 5.39, 8.127], [0.86, 5.498, 9.195], [4.501, 10.29, 11.749], [2.83, 1.967, 15.946], [3.455, 10.267, 8.77], [7.306, 1.121, 13.054], [3.152, 9.361, 11.59], [6.698, 5.622, 6.575], [3.082, 10.198, 5.613], [0.385, 0.36, 10.565], [2.336, 0.606, 7.946], [8.292, 10.493, 12.429], [7.866, 4.524, 6.228], [1.041, 1.904, 12.578], [9.377, 0.523, 6.781], [7.292, 7.122, 6.219], [1.704, 3.716, 6.332], [3.676, 7.601, 5.479], [1.979, 0.696, 6.352], [1.897, 9.89, 12.472], [5.884, 7.588, 12.466], [3.804, 6.419, 7.659], [4.608, 0.813, 9.293], [5.072, 4.794, 14.027], [5.925, 2.102, 11.202], [8.884, 2.026, 6.329], [8.414, 7.812, 9.196], [9.402, 3.874, 8.238], [4.685, 5.792, 8.85], [0.396, 0.261, 6.204], [1.625, 3.716, 10.754], [2.51, 3.724, 13.407], [2.661, 4.949, 5.769], [9.754, 5.168, 9.143], [0.123, 4.007, 5.971], [7.747, 3.65, 12.317], [6.614, 2.551, 12.603], [4.499, 5.451, 12.63], [7.701, 7.559, 10.596], [7.172, 8.71, 6.652], [8.822, 4.845, 12.191], [3.381, 2.062, 11.41], [8.358, 9.813, 6.283], [4.127, 9.036, 6.158], [3.829, 6.07, 6.076], [2.122, 2.226, 5.776], [4.653, 6.818, 11.782], [4.634, 1.2, 10.897], [5.762, 9.239, 5.986], [9.688, 8.777, 9.448], [6.367, 5.088, 17.475], [4.437, 0.829, 16.366], [1.17, 1.573, 18.668], [3.997, 9.426, 21.986], [0.496, 5.544, 23.466], [2.244, 1.589, 23.089], [0.845, 0.82, 16.624], [7.493, 4.182, 21.996], [6.024, 5.948, 19.442], [2.246, 6.841, 23.094], [9.236, 5.592, 21.514], [7.498, 7.989, 23.521], [9.233, 0.341, 21.503], [0.495, 7.987, 23.517], [3.596, 1.417, 19.616], [0.495, 4.178, 21.991], [4.0, 9.473, 19.893], [8.493, 1.747, 15.391], [8.711, 2.962, 17.816], [5.748, 8.311, 21.705], [2.727, 8.2, 14.989], [2.244, 5.591, 21.511], [0.421, 2.81, 15.952], [9.104, 0.78, 19.371], [7.493, 2.736, 23.518], [7.495, 9.427, 21.986], [9.242, 3.065, 21.702], [9.36, 7.973, 19.318], [9.244, 8.311, 21.702], [0.494, 9.426, 21.988], [7.49, 0.294, 23.46], [5.13, 2.078, 17.89], [2.146, 3.883, 15.346], [0.314, 9.707, 19.85], [9.241, 1.591, 23.088], [5.743, 3.065, 21.705], [2.23, 10.39, 19.354], [5.746, 5.593, 21.512], [7.092, 4.257, 19.87], [0.539, 7.017, 19.768], [2.125, 6.005, 19.37], [4.733, 9.556, 15.224], [3.997, 0.292, 23.459], [2.247, 3.062, 21.699], [0.495, 2.735, 23.512], [6.853, 3.183, 18.262], [5.742, 0.342, 21.501], [3.996, 7.986, 23.516], [8.748, 4.874, 15.758], [2.245, 8.312, 21.702], [8.018, 9.61, 19.712], [5.747, 6.84, 23.099], [4.69, 7.513, 16.214], [2.634, 3.108, 18.925], [5.743, 1.587, 23.089], [2.161, 6.942, 17.456], [4.244, 6.495, 18.704], [0.487, 0.294, 23.459], [5.394, 0.483, 19.366], [6.174, 1.35, 15.607], [1.068, 7.728, 15.973], [10.024, 4.672, 13.233], [9.845, 8.039, 17.405], [3.917, 4.274, 19.92], [7.492, 5.545, 23.476], [9.244, 6.842, 23.098], [3.992, 2.734, 23.518], [3.995, 4.178, 21.993], [2.242, 0.339, 21.506], [1.138, 4.26, 19.63], [3.995, 5.544, 23.468], [7.192, 1.519, 19.448], [6.15, 8.872, 16.3], [7.221, 5.847, 16.062], [7.42, 7.617, 16.252], [7.464, 0.891, 15.528], [7.599, 7.039, 19.328], [0.253, 9.654, 15.653], [3.964, 8.406, 15.424], [9.2, 3.148, 16.143], [9.909, 5.695, 14.634], [8.984, 8.713, 15.919], [6.342, 5.543, 14.618], [1.035, 5.635, 15.356], [7.632, 9.98, 15.706], [3.971, 4.96, 15.29], [3.766, 6.079, 16.973], [9.639, 0.373, 17.587], [2.532, 10.261, 17.335], [2.814, 4.47, 17.432], [9.779, 7.43, 14.876], [5.554, 9.952, 17.638]]}, "structure_after_r2SCAN": {"cell_angstrom": [10.5, 10.5, 29.0], "elements": "O O Si O O O O Si O O O Si O O O Si O Si Si O O O O O O O Si O Si Si O O O Si O O Si O Si O Si O O O O Si O O Si O Si O O O O Si O O Si O O Si Si O O Si Si O Si Si O O O Hf O Hf O Hf Hf Hf Hf Hf O O O O O Hf O O O O O O O Hf O Hf O Hf O Hf O O Hf O Hf O Hf O O O Hf O O O O Hf O O O O O Hf O Hf Hf O O O Hf O Hf O O O O Hf O Hf O O O O Al Al O B O O B Al Al Al O O O O Al O O O O O", "tags": "01110110011110011111010011011001010100000110011000001100011110110000110111122212122222121112121122212221112212111122212212121121121111112222212111111111111111111111", "positions_angstrom": [[8.967, 6.445, 8.522], [9.953, -0.008, 12.945], [2.268, 2.877, 12.038], [5.037, 6.604, 10.209], [9.405, 0.626, 8.408], [8.302, 6.224, 12.692], [9.251, 4.894, 10.628], [9.169, 3.607, 6.653], [5.308, 5.463, 5.694], [5.674, 3.11, 13.611], [8.033, 8.908, 12.889], [7.544, 7.548, 12.186], [3.48, 7.739, 11.964], [7.286, 8.563, 8.286], [1.901, 3.538, 7.935], [0.788, 0.348, 12.124], [8.398, 0.055, 10.805], [2.041, 4.36, 9.332], [9.637, 10.328, 9.768], [2.841, 9.449, 10.018], [4.008, 9.13, 7.775], [3.636, 4.683, 9.437], [6.119, 5.39, 8.127], [0.86, 5.498, 9.195], [4.588, 10.233, 11.732], [3.279, 1.737, 15.887], [3.455, 10.267, 8.77], [7.474, 1.047, 13.055], [3.249, 9.292, 11.579], [6.698, 5.622, 6.575], [3.082, 10.198, 5.613], [0.472, 0.3, 10.53], [2.336, 0.606, 7.946], [8.426, 10.404, 12.424], [7.866, 4.524, 6.228], [1.134, 1.846, 12.545], [9.377, 0.523, 6.781], [7.292, 7.122, 6.219], [1.704, 3.716, 6.332], [3.676, 7.601, 5.479], [1.979, 0.696, 6.352], [2.009, 9.841, 12.468], [5.977, 7.549, 12.501], [3.804, 6.419, 7.659], [4.608, 0.813, 9.293], [5.349, 4.684, 14.016], [6.041, 2.001, 11.201], [8.884, 2.026, 6.329], [8.414, 7.812, 9.196], [9.402, 3.874, 8.238], [4.685, 5.792, 8.85], [0.396, 0.261, 6.204], [1.678, 3.689, 10.763], [2.677, 3.618, 13.407], [2.661, 4.949, 5.769], [9.754, 5.168, 9.143], [0.123, 4.007, 5.971], [7.88, 3.57, 12.319], [6.768, 2.448, 12.584], [4.711, 5.381, 12.665], [7.733, 7.562, 10.604], [7.172, 8.71, 6.652], [8.924, 4.795, 12.186], [3.475, 2.03, 11.393], [8.358, 9.813, 6.283], [4.127, 9.036, 6.158], [3.829, 6.07, 6.076], [2.122, 2.226, 5.776], [4.762, 6.76, 11.809], [4.714, 1.151, 10.895], [5.762, 9.239, 5.986], [9.718, 8.754, 9.399], [6.795, 4.834, 17.447], [4.888, 0.598, 16.344], [1.677, 1.32, 18.654], [4.534, 9.19, 21.956], [1.033, 5.308, 23.436], [2.781, 1.353, 23.06], [1.318, 0.567, 16.6], [8.03, 3.946, 21.966], [6.5, 5.701, 19.414], [2.783, 6.605, 23.064], [9.772, 5.356, 21.485], [8.034, 7.754, 23.491], [9.77, 0.105, 21.473], [1.032, 7.751, 23.487], [4.111, 1.156, 19.6], [1.032, 3.942, 21.962], [4.522, 9.228, 19.866], [8.931, 1.492, 15.36], [9.183, 2.731, 17.774], [6.285, 8.075, 21.676], [3.182, 7.926, 14.97], [2.781, 5.355, 21.481], [0.841, 2.546, 15.931], [9.617, 0.547, 19.359], [8.03, 2.501, 23.489], [8.032, 9.192, 21.957], [9.779, 2.829, 21.673], [9.849, 7.718, 19.301], [9.781, 8.075, 21.672], [1.031, 9.191, 21.958], [8.027, 0.059, 23.431], [5.613, 1.826, 17.865], [2.532, 3.644, 15.373], [0.834, 9.457, 19.822], [9.778, 1.355, 23.059], [6.28, 2.829, 21.675], [2.751, 10.132, 19.326], [6.284, 5.358, 21.483], [7.604, 4.026, 19.835], [1.038, 6.777, 19.748], [2.604, 5.749, 19.34], [5.181, 9.305, 15.22], [4.534, 0.056, 23.43], [2.784, 2.826, 21.67], [1.032, 2.499, 23.482], [7.34, 2.939, 18.247], [6.279, 0.106, 21.471], [4.533, 7.75, 23.487], [9.125, 4.617, 15.71], [2.782, 8.076, 21.672], [8.539, 9.371, 19.703], [6.284, 6.605, 23.069], [5.139, 7.276, 16.227], [3.136, 2.846, 18.952], [6.28, 1.352, 23.06], [2.6, 6.69, 17.414], [4.693, 6.249, 18.694], [1.024, 0.058, 23.429], [5.916, 0.231, 19.333], [6.619, 1.086, 15.577], [1.498, 7.453, 15.929], [10.201, 4.604, 13.127], [10.3, 7.776, 17.381], [4.462, 4.01, 19.889], [8.029, 5.309, 23.447], [9.781, 6.606, 23.068], [4.529, 2.498, 23.489], [4.532, 3.942, 21.963], [2.779, 0.103, 21.477], [1.632, 3.998, 19.672], [4.532, 5.308, 23.438], [7.704, 1.283, 19.421], [6.602, 8.623, 16.283], [7.608, 5.598, 16.022], [7.858, 7.359, 16.227], [7.909, 0.635, 15.515], [8.07, 6.8, 19.314], [0.721, 9.399, 15.636], [4.413, 8.152, 15.421], [9.623, 2.899, 16.096], [10.278, 5.474, 14.608], [9.43, 8.467, 15.906], [6.669, 5.341, 14.603], [1.375, 5.368, 15.364], [8.09, 9.731, 15.703], [4.288, 4.822, 15.299], [4.205, 5.848, 16.962], [10.134, 0.124, 17.58], [3.035, 10.03, 17.307], [3.246, 4.222, 17.461], [10.184, 7.209, 14.827], [6.046, 9.708, 17.616]]}, "run_times": ["melt and quench of 2 cells with the learned potential PET-MAD, 64 runs (164 atoms): 2,180 to 7,327 s each on 4 vCPUs (AMD EPYC, Intel Xeon).", "r²SCAN relaxation, 128 runs (164 atoms): 112 to 1,046 s each on 16 vCPUs (AMD EPYC, Intel Xeon).", "HSE06 single point, 4 runs (164 atoms): 366 to 703 s each on 16 vCPUs (AMD EPYC)."]}